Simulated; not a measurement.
{"formula": "BaRh4Sn6", "space_group": "I-42m", "property": "orbital make-up of the electronic states", "method": {"name": "r²SCAN, with Löwdin's projections of the states", "program": "our DFT code", "known_error": "In our tests on 61 crystals, our DFT code and VASP agreed within 0.05 eV on a centre and 1 point on a share nine times in ten, but another choice of orbitals often changes a share by 10 to 60% of itself, and typically moves a centre by 0.1 eV, or by 0.3 for an early metal's d and 0.7 for a metal's p."}, "notes": ["Our DFT code projects the states on free atoms' orbitals, made orthogonal by Löwdin's method, and our own script averages over energy, so counts and shares are approximate.", "A shell's centre is the mean energy of the middle 80% of its filled states, over all its element's atoms, and its marks are the means around their 10% and 90% points. Its count includes its share of the bonds, so a formally empty shell has one too.", "Energies are from the Fermi level, and states are counted down to −12 eV, or −17 for Ba 5p, Sn 5s and Sn 5p. A shell may have gaps between its marks, so its centre is a mean and needn't be a level. Weight in a distant band can pull a mark far out, and the centre too.", "Densities of states are of both spins, and are converged to about 5%, except beside narrow peaks and in dips. Those at the Fermi level are averaged over about 0.1 eV, so beside a steep edge they take in its tail.", "The rest of the states lies in shells that aren't named, such as most elements' outer s, or in no orbital, as between the atoms. Most metals' empty p shells aren't projected on, so their neighbours' counts and shares take in part of that weight.", "The empty d shell of Ba is projected on for the shares, and not for the counts.", "The d shell of Ba is wide enough to take in part of the neighbours' states, so its weight at the Fermi level can be too high.", "These states are calculated without spin–orbit coupling, which would split Ba 5p and Sn 5p."], "structure": {"cell": {"a": 7.083, "c": 9.674}, "sites": [["Ba", "2a", 0, 0, 0], ["Rh", "8i", 0.1728, 0.1728, 0.4152], ["Sn", "4c", 0, 0.5, 0], ["Sn", "8i", 0.1762, 0.1762, 0.6962]], "relaxed_in": "r²SCAN", "starting_structure": "a calculated one from the Open Quantum Materials Database"}, "values": {"filled_shells": {"Ba 5p": {"electrons_per_atom": 5.9, "centre_eV": -13.49, "lower_mark_eV": -13.6, "upper_mark_eV": -11.8}, "Rh 4d": {"electrons_per_atom": 8.5, "centre_eV": -2.82, "lower_mark_eV": -4.8, "upper_mark_eV": -1.5}, "Sn 5s": {"electrons_per_atom": 1.5, "centre_eV": -7.74, "lower_mark_eV": -9.7, "upper_mark_eV": -3.4}, "Sn 5p": {"electrons_per_atom": 2.6, "centre_eV": -3.27, "lower_mark_eV": -7.1, "upper_mark_eV": -0.9}}, "states_at_the_fermi_level_per_eV_per_atom": 0.29, "mean_states_per_eV_per_atom_in_ranges_from_the_fermi_level": {"−1.5 to 0 eV": 0.38, "−0.3 to 0 eV": 0.25, "0 to 0.3 eV": 0.3, "0 to 1.5 eV": 0.48}, "shares_at_the_fermi_level_percent": {"Rh 4d": 46, "Sn 5p": 41, "Ba 5d": 6, "Sn 5s": 4, "the rest": 3}, "states_at_the_fermi_level_per_eV_per_atom_of_its_element": {"Ba 5d": 0.19, "Rh 4d": 0.37, "Sn 5s": 0.022, "Sn 5p": 0.22}}, "ground_state": {"method": "r²SCAN", "program": "our DFT code", "energy_above_hull_meV_per_atom": 0, "magnetic_order": "none"}, "notes_on_the_results": {"notes": ["Within 1.5 eV of the Fermi level the density of states, per eV and atom and averaged over about 0.1 eV, is highest (0.91) at the lower end of that range. Within 1.5 eV of the Fermi level it is lowest (0.24) at −0.20 eV."]}, "run_times": {"this_property": ["Our DFT code, r²SCAN single point with density of states, 2 runs (11 atoms, 7×7×7 k-mesh, 13×13×13 k-mesh for the density of states): 49 to 54 s each on 16 vCPUs (AMD EPYC).", "Of these, the runs added for the analysis of the shells (methods run: r²SCAN) used 13 vCPU-minutes.", "Of these, the runs added for the analysis of the Fermi level (methods run: r²SCAN) used 14 vCPU-minutes.", "A calculation may also rest on runs that weren't added for it."]}}